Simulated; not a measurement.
{"step": "Cu(CF3C(O)CC(CF3)O)(hfac)* → Cu(hfac)* + CF3C(O)CC(CF3)O*", "abbreviations": {"hfac": "hexafluoroacetylacetonate, C5HO2F6"}, "face": "η₂-CuAl(001)", "about": "Part of a network of reactions for the thermal atomic layer deposition of CuAl on itself. The slab was cut from the crystal at rev-vdW-DF2's lattice (a = 12.064, b = 4.085, c = 6.914 Å), and is 11.3 Å thick, with its lowest 70% of atoms held and Al and Cu outermost. That cell is monoclinic, with β = 124.9°. In rev-vdW-DF2 it had the lowest surface energy of 43 endings of 6 low-index faces that aren't polar, each in its smallest cell, at chemical potentials midway between those of the film's equilibria with its two neighbouring solids. In rev-vdW-DF2's tests of this slab with Cl, CO and an adatom, a finer k-mesh than the energies' moved an energy of adsorption by up to 0.02 eV (1.6%), a wider cell (where the site was the same) by 0.01 eV (1.1%), and more held layers by 0.05 eV (3.6%), where the percentages are of those energies' mean size. The film is taken to be this form of the crystal, though it may grow in another, or be amorphous.", "method": "Plane-wave PAW DFT in our DFT code. rev-vdW-DF2 made the structures and vibrations, from starts that learned potentials proposed, and r²SCAN+rVV10, optB88-vdW and RPBE are single points on those structures. optB88-vdW is close kin to rev-vdW-DF2, so their agreement shows little, and RPBE has no dispersion, so it binds large fragments too weakly. A star marks what is adsorbed. Each fragment is alone in its cell on a clean face, where a film that grows is crowded and rough. Energies are electronic, with no zero-point energy unless they say so. The slab is Al72Cu66, with its lowest 96 atoms held, in a cell of 1.48 nm² by 30 Å, with a dipole correction. Its k-mesh is 2×2 shifted for structures and 3×3 shifted for energies, which are extrapolated from a Gaussian smearing of 0.2 eV. Each energy had a search for lower electronic states. rev-vdW-DF2's also tested for a magnet, and the other methods have spin only where it found one. Wavenumbers are with the slab held still, so by the reduced mass the stretch of a bond to one of its atoms is too low, by up to about half where that atom is much the lighter. Reactants and products are each at their lowest found, and apart, from runs that aren't among those timed here. Atoms count as bonded within 1.22 times the sum of their covalent radii plus 0.1 Å, and hollows of different stacking aren't told apart.", "search": "The learned potential PET-MAD began 64 scans, and refined the lowest. Another learned potential climbed from 32 copies of the lowest tops. DFT tried 3 of the lowest paths, and a lower one may exist. Moves between sites and conformers are taken to be faster than the step. One calculator jumped between all these structures, which is the likely cause of any warning on its trajectory's energy.", "known_errors": ["Against 15 barriers of small molecules on Ru, Rh, Ir and NiAl, derived from measurements (three are those of functionals that match molecular beams, one of them RPBE), the mean absolute error was 0.41 eV (46% of the mean size) in rev-vdW-DF2, 0.50 (55%) in r²SCAN+rVV10, 0.35 (39%) in optB88-vdW and 0.16 (18%) in RPBE. On average rev-vdW-DF2 put the 7 from the gas 0.56 eV (77%) too low, the 5 splittings on the surface 0.29 eV (31%) too low and the 3 recombinations 0.28 eV (22%) too high. In rev-vdW-DF2, 29 differences between them of over 0.2 eV (0.87 on average) were 58% off, and 86% had the right sign. So rev-vdW-DF2 missed our pass mark (0.2 eV and 25%, with differences under 50% off and 85% right in sign). RPBE met it. Trends between faces are barely tested. No measured case had a halogen, a precursor or a large ligand, or was on Mo or a silicide.", "In all 26 whole reactions that were checked against tabulated enthalpies (of metal halides, carbonyls and RuO₄), all four methods put the way from the gaseous precursor to the film too far uphill, by a mean 1.6 to 1.9 eV a molecule (47% to 57% of the mean size). Their spread doesn't show this error, and how it's shared among the steps is unknown.", "A random 162 steps were searched again on PET-MAD alone, about three times as hard and from another seed. In rev-vdW-DF2 its top was over 0.1 eV lower (about 14% of a typical barrier) in 24, and that much higher in 11. Only 10 of the lower ones were converged saddles that lead to the products, and those were at most 0.5 eV lower.", "As a test of the program alone, VASP made r²SCAN+rVV10 single points on the same structures for 1099 steps of smaller fragments without spin. Its barriers differed from our DFT code's by a mean 0.004 eV (0.6% of their mean size), and by at most 0.03."], "outcome": "On the lowest proposed path DFT couldn't converge this step's saddle, so the barrier is only an estimate, which may be too high or too low. The top is no stationary point: DFT relaxed it with its reacting coordinates held where PET-MAD's path was highest, and with springs on any other bond within the adsorbate that was about to part. Its distances from the slab were held too, as a first relaxation slid away from that point or was otherwise unsound. ", "reaction_energy_eV": {"rev-vdW-DF2": -0.63, "r²SCAN+rVV10": -0.52, "optB88-vdW": -0.61, "RPBE": -0.69, "range": "0.17 eV, 28% of their mean size (0.11 eV without RPBE)", "signs": "agree"}, "in_rev-vdW-DF2": {"apart": {"Cu(CF3C(O)CC(CF3)O)(hfac)*": "Cu to 3 Al and 2 Cu; O to 1 Al (×3); C to 1 Al (×2)", "Cu(hfac)*": "Cu to 3 Al and 2 Cu; O to 1 Al (×2); C to 1 Al", "CF3C(O)CC(CF3)O*": "O to 1 Al (×2); C to 1 Al"}, "at_the_top": {"bonds_to_the_slab_Å": {"Cu1–Al(s)": [2.41, 2.65, 2.66], "Cu1–Cu(s)": [2.43, 2.43], "O2–Al(s)": [1.85], "C6–Al(s)": [2.14], "O7–Al(s)": [1.79], "F11–Al(s)": [2.06], "O16–Al(s)": [1.78], "C18–Al(s)": [2.01]}, "own_bonds_Å": {"Cu1–O2": 2.04, "O2–C3": 1.37, "C3–C4": 1.35, "C4–C6": 1.49, "C6–O7": 1.41, "C6–C8": 1.51, "C8–F9": 1.32, "C8–F10": 1.33, "C8–F11": 1.51, "C3–C12": 1.51, "C12–F13": 1.38, "C12–F14": 1.35, "C12–F15": 1.35, "O16–C17": 1.31, "C17–C18": 1.37, "C18–C19": 1.43, "C19–O20": 1.25, "C19–C21": 1.56, "C21–F22": 1.34, "C21–F23": 1.37, "C21–F24": 1.35, "C17–C25": 1.53, "C25–F26": 1.35, "C25–F27": 1.36, "C25–F28": 1.35}, "bader_charge_e": -4.1, "bader_charges_e": {"Cu1": 0.05, "O2": -1.32, "C3": 0.53, "C4": -0.03, "C6": 0.08, "O7": -1.28, "C8": 1.6, "F9": -0.62, "F10": -0.63, "F11": -0.7, "C12": 1.72, "F13": -0.65, "F14": -0.62, "F15": -0.63, "O16": -1.35, "C17": 0.71, "C18": -0.6, "C19": 0.88, "O20": -1.11, "C21": 1.75, "F22": -0.62, "F23": -0.64, "F24": -0.64, "C25": 1.76, "F26": -0.63, "F27": -0.62, "F28": -0.62}, "work_function_eV": {"clean": 4.1, "with_it": 5.12}, "d_band_centre_of_the_bonded_atoms_when_clean_eV": -3.66, "largest_move_of_a_slab_atom_Å": 0.42, "wavenumbers_cm-1": "54i 19 27 38 42 45 52 58 64 75 79 87 98 104 111 116 122 132 136 153 168 185 202 211 235 240 261 267 277 292 299 315 346 360 362 385 392 404 455 459 465 491 492 494 505 510 560 573 585 609 642 647 670 685 698 713 726 742 762 823 836 844 869 976 991 1042 1044 1070 1093 1116 1131 1136 1140 1167 1174 1198 1249 1257 1297 1322 1489 1532 1615 3099"}}, "run_times": ["a search for a fragment's poses with the learned potential PET-MAD (166 atoms): 2,526 s on 16 vCPUs (AMD EPYC).", "a search for a step's saddles with the learned potential PET-MAD (166 atoms): 8,897 s on 16 vCPUs (Intel Xeon).", "rev-vdW-DF2 search for a saddle and its ends in our DFT code, with the learned potential PET-MAD choosing the steps, 2 runs (166 atoms): 1,220 to 10,954 s each on 16 vCPUs (AMD EPYC, Intel Xeon).", "rev-vdW-DF2 relaxation of a slab in our DFT code (138 atoms): 83 s on 16 vCPUs (AMD EPYC).", "rev-vdW-DF2 single point on a slab in our DFT code, with a search for lower electronic states, 2 runs (138 atoms): 58 to 892 s each on 16 vCPUs (AMD EPYC, Intel Xeon).", "r²SCAN+rVV10 single point on a slab in our DFT code, with a search for lower electronic states, 2 runs (138 to 166 atoms): 311 to 988 s each on 16 vCPUs (AMD EPYC, Intel Xeon).", "optB88-vdW single point on a slab in our DFT code, with a search for lower electronic states, 2 runs (138 to 166 atoms): 150 to 238 s each on 16 vCPUs (AMD EPYC, Intel Xeon).", "RPBE single point on a slab in our DFT code, with a search for lower electronic states, 2 runs (138 to 166 atoms): 91 to 166 s each on 16 vCPUs (AMD EPYC, Intel Xeon).", "searches for saddles and their ends with a learned potential, and not DFT (166 atoms): 28 s on one shared H100.", "rev-vdW-DF2 relaxation of a held top in our DFT code, with the learned potential PET-MAD choosing the steps (166 atoms): 657 s on 16 vCPUs (Intel Xeon).", "a run of our DFT code that needed more memory (166 atoms): 750 s on 16 vCPUs (AMD EPYC).", "rev-vdW-DF2 single point on a slab in our DFT code, with a search for lower electronic states (166 atoms): 703 s on 32 vCPUs (AMD EPYC).", "rev-vdW-DF2 force constants of an adsorbate by finite differences in our DFT code, 5 runs (166 atoms): 1,154 to 3,379 s each on 16 vCPUs (AMD EPYC, Intel Xeon)."]}